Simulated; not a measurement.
{"material": "amorphous Sb₄₇S₃₇Te₁₆", "family": "selector and phase-change alloys", "design": {"base": "Sb", "second": "S", "second_percent": 37, "third": "Te", "third_percent": 16, "fourth": null, "fourth_percent": 0}, "nominal_atomic_percent": {"S": 37.0, "Sb": 47.0, "Te": 16.0}, "method": "One cell of this glass, which learned potentials quenched from the melt and DFT then relaxed. One cell's values scatter about the glass's. The melts were cooled under a load, which was chosen to bring six trial glasses near their measured densities. So fast a quench leaves more disorder than a real glass has, and the composition may really crystallise or unmix. VASP then calculated the cells in r²SCAN+rVV10 at one k-point, without spin. A cell counts as relaxed if no force is over 0.15 eV/Å. A learned potential proposes how the ions follow a strain or a field, and directions in which it slides are pinned. That can leave one cell's modulus a fifth too high. The moduli are Voigt's averages, an upper bound. Neighbours are counted within 0.4 Å of the sum of their covalent radii but not across four-membered rings, and their means are over the atoms. The mean bond length averages each kind of bond's median. The formation energy is from the elements' crystals and molecules, whose runs had their own cutoff and k-meshes, with no correction. The electrons' responses are plain r²SCAN's. The spectrum is of independent electrons on a finer mesh, with the empty bands raised by HSE06's shift. Tauc's line is fitted where α is 100,000 to 400,000 per cm. The index is at 1550 nm, from that spectrum alone. The index leaves out the defects' absorption, below the Tauc gap or under 0.25 eV in r²SCAN. A nearly gapless cell's index can be a fifth from the others'.", "check_against_measurements": {"summary": "Against measurements on chalcogenide films and glasses, this method's mean error, and its root-mean-square error in a change, were: density 3% low and 4% (32 cases, and 1 with no value); Young's modulus 14% low and 20% (32 cases); index 7% high and 11% (18 cases); dielectric constant κ 4% high and 24% (8 cases, and 2 with no value); Tauc gap 22% low and 29% (27 cases). Over amorphous materials of all sorts, they were 1% high and 2% for 50 bond lengths, and 1% high and 13% for 53 coordination numbers. Between like materials the Tauc gap did no better than predicting no change. There were too few cases to judge dielectric constant κ. No formation energy or thermal conductivity was compared.", "properties": {"density": {"bar": "met", "least_change_taken_as_resolved": "10%"}, "Young's modulus": {"bar": "missed, with an error in a change of 20%, against a bar of 13% and 44% for predicting no change", "least_change_taken_as_resolved": "22%"}, "refractive index": {"bar": "missed, with an error in a change of 11%, against a bar of 3.5% and 22% for predicting no change", "least_change_taken_as_resolved": "13%"}, "mean bond length": {"bar": "missed, with an error in a change of 2.7% among films, against a bar of 2% and 22% for predicting no change", "least_change_taken_as_resolved": "4%"}, "mean coordination number": {"bar": "missed, with an error in a change of 13% (15% among films), against a bar of 10% and 69% for predicting no change", "least_change_taken_as_resolved": "17%"}}, "failed": {"Tauc gap, between like materials": "an error in a change of 29%, against a bar of 9% and 24% for predicting no change"}}, "atoms_in_the_cell": {"S": 38, "Sb": 48, "Te": 16}, "density_g_per_cm3": 4.889, "youngs_modulus_gpa": 23.122, "mean_coordination": 2.588, "mean_bond_length_angstrom": 2.651, "formation_energy_ev_per_atom": -0.11, "refractive_index": 3.642, "tauc_gap_ev": 1.028, "bulk_modulus_gpa": 16.241, "shear_modulus_gpa": 9.156, "hse06_gap_between_levels_at_gamma_ev": 1.226, "failures": ["It gave no response to a field. Its Born charges missed their sum rule by over 0.1 e an atom, as a stalled run's can, and it is left out."], "structure_from_the_learned_potential": {"cubic_cell_side_angstrom": 14.541, "positions_angstrom": {"S": [[1.648, 12.39, 5.33], [4.702, 12.269, 3.128], [6.936, 7.06, 7.095], [4.738, 1.209, 11.66], [8.451, 5.348, 12.451], [1.705, 12.847, 1.098], [9.857, 9.969, 9.107], [11.658, 6.244, 13.072], [11.524, 4.048, 10.246], [1.116, 6.384, 12.086], [7.971, 4.351, 9.145], [5.905, 3.648, 6.299], [2.435, 8.019, 5.763], [2.767, 12.789, 12.358], [1.358, 9.807, 13.687], [14.219, 9.873, 6.949], [6.137, 9.444, 9.24], [2.265, 9.545, 10.219], [9.359, 12.843, 14.225], [0.837, 12.812, 8.783], [10.612, 3.185, 2.628], [8.213, 12.668, 6.955], [12.156, 12.486, 2.327], [7.572, 10.312, 4.021], [2.218, 4.5, 5.532], [13.428, 4.599, 0.741], [13.588, 1.591, 8.506], [7.544, 10.444, 12.179], [12.615, 13.301, 13.246], [3.021, 5.266, 9.118], [5.132, 6.503, 3.994], [1.175, 2.84, 10.843], [2.094, 3.533, 14.386], [13.998, 5.19, 8.185], [1.506, 6.086, 2.65], [5.214, 13.365, 0.004], [7.032, 0.866, 8.49], [14.055, 1.16, 1.185]], "Sb": [[7.883, 11.214, 9.844], [12.135, 13.344, 6.503], [0.091, 0.203, 6.585], [11.249, 14.133, 0.777], [9.612, 2.678, 11.146], [3.058, 14.34, 10.387], [3.628, 1.548, 0.242], [0.665, 10.83, 11.592], [9.886, 7.653, 9.947], [12.897, 0.214, 10.634], [4.063, 8.638, 3.362], [9.288, 8.369, 5.697], [0.711, 3.357, 1.883], [5.43, 2.72, 8.629], [0.727, 6.364, 5.026], [0.662, 14.331, 2.87], [11.092, 4.996, 4.228], [6.599, 12.035, 1.574], [10.3, 10.489, 1.976], [9.064, 7.721, 1.388], [4.196, 6.851, 0.265], [8.126, 4.811, 6.762], [14.505, 7.249, 1.099], [11.878, 7.021, 2.377], [12.106, 3.661, 7.881], [7.047, 1.534, 4.658], [4.102, 6.081, 6.189], [6.474, 14.203, 12.543], [1.436, 14.44, 13.72], [11.637, 9.201, 4.174], [9.918, 5.144, 14.406], [5.337, 10.751, 4.971], [1.874, 10.985, 7.391], [6.394, 4.043, 12.949], [13.243, 4.357, 12.752], [7.081, 6.873, 9.538], [1.335, 3.476, 8.439], [9.225, 12.044, 4.91], [8.518, 6.257, 3.843], [11.268, 1.296, 4.047], [12.946, 12.267, 9.098], [5.122, 10.054, 11.483], [5.981, 14.096, 6.662], [0.755, 7.512, 9.93], [14.26, 11.119, 0.537], [2.783, 4.623, 11.518], [10.801, 11.768, 12.56], [13.772, 11.371, 5.039]], "Te": [[7.742, 1.709, 14.014], [3.441, 1.174, 7.307], [13.689, 2.514, 4.95], [11.631, 9.508, 14.179], [9.421, 1.725, 6.201], [3.071, 1.295, 3.046], [5.891, 4.726, 1.059], [0.678, 9.59, 2.671], [11.236, 2.44, 13.435], [4.68, 12.34, 9.352], [8.396, 14.036, 2.956], [13.097, 8.851, 10.991], [5.002, 7.022, 12.129], [10.188, 0.062, 10.04], [6.033, 8.834, 1.157], [10.938, 6.786, 7.471]]}}, "structure_relaxed_by_dft": {"cubic_cell_side_angstrom": 14.569, "positions_angstrom": {"S": [[1.631, 12.336, 5.272], [4.72, 12.493, 3.103], [7.048, 7.086, 7.118], [4.759, 1.197, 11.787], [8.627, 5.294, 12.557], [1.609, 12.851, 1.058], [9.793, 9.942, 8.937], [11.693, 6.405, 12.983], [11.548, 4.143, 10.257], [1.243, 6.43, 12.121], [8.091, 4.367, 9.122], [6.04, 3.58, 6.301], [2.353, 7.794, 6.266], [2.801, 12.754, 12.471], [1.179, 9.768, 13.674], [14.184, 9.837, 6.828], [6.086, 9.404, 9.253], [2.327, 9.621, 10.256], [9.29, 12.864, 14.263], [0.749, 12.809, 8.772], [10.609, 3.159, 2.616], [8.222, 12.649, 6.86], [12.301, 12.606, 2.271], [7.342, 10.284, 3.998], [2.361, 4.367, 5.643], [13.589, 4.643, 0.627], [13.773, 1.557, 8.672], [7.566, 10.557, 12.096], [12.584, 13.198, 13.173], [3.236, 5.189, 9.235], [5.152, 6.757, 4.066], [1.286, 2.859, 10.946], [2.231, 3.569, 14.521], [14.129, 5.208, 8.232], [1.654, 6.031, 2.877], [5.295, 13.432, 0.016], [7.13, 0.812, 8.52], [14.123, 1.159, 1.105]], "Sb": [[7.85, 11.214, 9.72], [12.159, 13.383, 6.499], [0.065, 0.252, 6.639], [11.268, 14.114, 0.73], [9.648, 2.719, 11.35], [3.092, 14.344, 10.524], [3.698, 1.553, 0.343], [0.63, 10.859, 11.58], [9.958, 7.693, 9.914], [12.878, 0.153, 10.812], [3.682, 8.718, 3.638], [9.431, 8.386, 5.604], [0.714, 3.35, 1.897], [5.583, 2.709, 8.682], [0.745, 6.175, 5.243], [0.532, 14.274, 2.82], [11.176, 5.034, 4.098], [6.618, 12.036, 1.602], [9.981, 10.106, 1.89], [8.411, 7.713, 1.265], [4.001, 6.836, 0.181], [8.266, 4.864, 6.732], [0.283, 7.228, 1.191], [12.131, 6.838, 2.119], [12.313, 3.569, 7.985], [7.128, 1.609, 4.736], [4.196, 6.033, 6.261], [6.562, 14.236, 12.601], [1.491, 14.502, 13.759], [11.729, 9.071, 3.934], [10.101, 5.537, 0.109], [5.167, 10.952, 4.965], [1.776, 10.987, 7.332], [6.5, 4.155, 13.014], [13.215, 4.482, 12.588], [7.147, 6.833, 9.57], [1.505, 3.481, 8.531], [9.133, 11.901, 4.791], [8.556, 6.273, 3.784], [11.281, 1.315, 4.112], [12.885, 12.296, 9.094], [5.106, 10.142, 11.468], [6.028, 14.129, 6.673], [0.936, 7.504, 9.923], [14.102, 11.112, 0.494], [2.894, 4.625, 11.648], [10.616, 11.802, 12.529], [13.721, 11.357, 4.926]], "Te": [[7.872, 1.77, 13.984], [3.519, 1.19, 7.423], [13.721, 2.534, 4.974], [11.502, 9.524, 14.149], [9.484, 1.731, 6.305], [2.956, 1.238, 3.072], [5.981, 4.938, 1.081], [0.738, 9.685, 2.64], [11.47, 2.439, 13.448], [4.696, 12.383, 9.372], [8.462, 14.059, 2.976], [13.199, 8.846, 10.738], [5.093, 7.085, 12.181], [10.19, 0.056, 10.137], [4.789, 9.38, 1.088], [10.984, 6.791, 7.417]]}}, "run_times": ["melt and quench on a learned NEP in LAMMPS, and an anneal on PET-MAD-S 1.6, 6 runs (98 to 102 atoms): 748 to 1,058 s each on 4 vCPUs (AMD EPYC, Intel Xeon).", "r²SCAN+rVV10 relaxation in VASP, 6 runs (98 to 102 atoms): 539 to 2,358 s each on 16 vCPUs (AMD EPYC, Intel Xeon).", "r²SCAN response to a field in VASP, with no result: 7,113 s on 16 vCPUs (AMD EPYC).", "r²SCAN+rVV10 elastic constants in VASP, 6 runs (98 to 102 atoms): 625 to 1,442 s each on 16 vCPUs (AMD EPYC, Intel Xeon).", "HSE06 levels in VASP, 4 runs (98 to 102 atoms): 174 to 241 s each on 16 vCPUs (AMD EPYC, Intel Xeon).", "r²SCAN optical spectrum in VASP, 4 runs (98 to 102 atoms): 667 to 800 s each on 16 vCPUs (AMD EPYC, Intel Xeon).", "r²SCAN response to a field in VASP, 3 runs (98 to 102 atoms): 2,632 to 14,976 s each on 16 vCPUs (AMD EPYC, Intel Xeon).", "r²SCAN+rVV10 force constants in VASP (102 atoms): 779 s on 16 vCPUs (AMD EPYC)."]}